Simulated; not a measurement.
{"formula": "TmCu3Mn4O12", "space_group": "Im-3", "property": "magnetic ground state among collinear orders", "method": {"name": "r²SCAN+U (U = 1.7 eV on Mn)", "program": "our DFT code", "known_error": "On oxides and halides with a U in our tests, it told rightly whether a magnet has a net moment or is an antiferromagnet in 158 of 184, missed measured ordered moments by 0.3 μB on average, and gave an order to 10 of 11 that really have none. Its competing phases and elements may have used any of our builds. Put on one zero, their energies agreed within 0.13 meV per atom in nine of ten, but about one magnetic run in fifty ended in another state."}, "notes": ["The moments are spins alone, and a site's is that within a sphere whose radius is about 0.4 of its atom's shortest bond.", "The polarisation is averaged over about 0.1 eV.", "Tm is calculated as trivalent, with its 4f electrons held in the core, so their moment and levels are left out. Its PAW file is pslibrary's, regenerated with an added f projector that was set by agreement with VASP.", "r²SCAN binds monovalent Cu in oxides too weakly against divalent Cu and the metal, by about 0.1 eV for each Cu atom in our test against measurement. So it makes Cu₂O unstable against CuO and Cu, though the real one is stable."], "caution": "Some of these results are doubtful; see the notes after them.", "structure": {"cell": {"a": 7.238}, "sites": [["Tm", "2a", 0, 0, 0], ["Cu", "6b", 0, 0.5, 0.5], ["Mn", "8c", 0.25, 0.25, 0.25], ["O", "24g", 0, 0.1761, 0.2966]], "relaxed_in": "r²SCAN+U (U = 1.7 eV on Mn)", "starting_structure": "a calculated one from the Materials Project"}, "values": {"magnetic_order_without_4f_moments": "ferrimagnetic", "kind_of_order_is_decided_in_this_method": true, "net_moment_without_4f_moments_μB_per_formula_unit": 10.0, "magnetisation_without_4f_moments_T": 0.61, "site_moments_without_4f_moments_μB": {"Cu": -0.64, "Mn": 2.87, "O": -0.1}, "spin_polarisation_at_fermi_level_percent_without_4f_moments": 100, "whole_band_gap_of_the_insulating_spin_eV": 2.02, "list_of_orders": [{"order": "the ground state's order (spins opposed in all of the Cu–Mn pairs at 3.15 Å and none of the Mn–Mn pairs at 3.63 Å)", "energy_meV_per_magnetic_atom": -51}, {"order": "spins opposed in 2/3 of the Cu–Mn pairs at 3.15 Å and none of the Mn–Mn pairs at 3.63 Å", "energy_meV_per_magnetic_atom": -33}, {"order": "spins opposed in 1/3 of the Cu–Mn pairs at 3.15 Å and none of the Mn–Mn pairs at 3.63 Å", "energy_meV_per_magnetic_atom": -16.1}, {"order": "parallel spins", "energy_meV_per_magnetic_atom": 0}, {"order": "spins opposed in half of the Cu–Mn pairs at 3.15 Å and all of the Mn–Mn pairs at 3.63 Å", "energy_meV_per_magnetic_atom": 54}]}, "ground_state": {"method": "r²SCAN+U", "program": "our DFT code", "energy_above_hull_meV_per_atom": 17}, "notes_on_the_results": {"notes": ["By their coarse meshes of k-points, the list's energies can be several meV off.", "Spins are opposed in all of the Cu–Mn pairs at 3.13 Å and in none of the Cu–Cu pairs at 3.62 Å. The pairs that O bridges at over 140° are Mn–O–Mn at 3.62 Å (141°), all parallel.", "This is the lowest state found from 15 collinear starts. The list's distances and energies, per Cu or Mn atom, are from rougher runs with fewer k-points, on the structure relaxed from parallel spins. With the two compared states relaxed and with the full k-points, this state lies 54 meV per Cu or Mn atom below parallel spins. The list leaves out further states, from −13.9 up.", "The electrons with a U may settle in several states, and this is the lowest that a search found in this cell.", "It is a half-metal, with its gap in the minority spin.", "The crystal comes out as a metal with its U, which suits insulators: a U favours moments, and an order of charges or orbitals that would open a gap can be missed."]}}